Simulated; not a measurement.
{"title": "Selective deposition: binding and first reactions of PH₃ [phosphine] on amorphous SiO₂ with 4.1 OH per nm²", "notation": "A star marks what is bound to the surface.", "series": [{"series": "Selective deposition: PH₃ [phosphine] on each surface", "what_changes": "the surface"}, {"series": "Selective deposition: each precursor on amorphous SiO₂ with 4.1 OH per nm²", "what_changes": "the precursor"}], "method": {"slab": "The slab was cut from a glass that the learned potential PET-MAD-S 1.6 quenched from the melt, and that r²SCAN+rVV10 relaxed to zero stress. Its lower part is held, and the cut bonds there are capped with H or OH. That potential chose which silanols to condense, and annealed the top, and r²SCAN+rVV10 then chose among several forms. For this record DFT relaxed all but the 34 held atoms of the slab's 101 (Si₂₉H₁₂O₆₀), in a periodic cell of 12.05 by 12.04 Å at 91° (1.45 nm²) that is 27.5 Å high.", "dft": "Plane-wave PAW DFT, with a cutoff of 540 eV (around which the plane waves fade out), the Γ point alone, Gaussian smearing of 0.01 eV and a dipole correction. Each gas is one molecule in a box, at the same cutoff. Structures were converged on r²SCAN+rVV10's own forces, to 0.03 eV/Å unless a doubt says otherwise, by our optimiser, in which a learned potential only chooses the next point. Each energy is then a single point with a search for lower electronic states, magnetic ones included. The values in HSE06-D3(BJ), optB88-vdW, rev-vdW-DF2 and ωB97M-V are such single points on r²SCAN+rVV10's structures, and not those methods' own minima or saddles.", "search_for_poses": "Poses of the whole molecule were proposed by the learned potential PET-MAD-S 1.6.0 and another learned potential, from 208 starts and by brief heating. DFT relaxed 6 of the lowest. The bound state is the lowest that stayed whole, of those and of the reactions' own starts, and a lower one may exist.", "search_for_reactions": "The sorts of reaction were chosen by rule, from the molecule's groups and the face's sites. Each was searched with the potential PET-MAD (PET-MAD-S 1.6, learned from r²SCAN without spin), with D3(BJ) added, from many docked starts at a few sites of each kind and from the lowest poses, by climbing from half-made bonds and by driving them. A second search with a learned potential proposed further paths. DFT followed the likeliest paths of the likeliest sorts, going by their tops and by how firmly their products are held. A product is its own path's, and a lower one may lie at another site. A saddle has a negative curvature in DFT, and was followed down on both sides. No barrier was searched for between the gas, the bound state and a path's own start. A lower path, or another reaction altogether, may exist.", "warnings": "The optimiser's points go through the program's interface for dynamics, which can warn of a trajectory's energy whenever the search jumps to an unrelated structure. A real change of electronic state at a given structure shows against its single point, and is then listed as a doubt.", "states": "All of these are r²SCAN+rVV10's, unless a key names another method. An atom's number is its place in the cell, and a bonded neighbour is any atom within about 1.3 times the sum of the covalent radii, which at a saddle can be a mere contact. Energies count from the surface before the step, with any arriving gas far away. An imaginary wavenumber is from DFT's curvature along a direction that the optimiser's model gave, so its size is a lower limit. A slab's gap and edges are those of the whole thin slab at its k-points, surface states and underside included, so they aren't the material's own. Where a molecule has no bound empty level, its LUMO is a state of its box. The dipole is the whole cell's, and is positive where its positive end is on top. Lists of vibrations hold the other atoms still, and so can give a smaller imaginary one. Positions are those of the molecule and the atoms that hold it, with the vacuum along +z."}, "known_errors": ["This method's transition states missed our check against measurements: r²SCAN+rVV10 put 18 of 19, mostly of small molecules on silicon and metals, lower against the gas than experiments do, and was off by 0.38 eV on average (76% of their mean size, or 3.7 decades in a rate at 250 °C), and rev-vdW-DF2 by 0.30 eV (59%). A second check judged r²SCAN+rVV10's mean errors by pass marks that we fixed beforehand. Its measurements are mostly of small molecules, and its desorptions mostly of weakly bound ones, near 200 K. The 55 free-energy barriers to desorption from metals were 22% off, mostly too high, which passes, but is no better than guessing one value for all (rev-vdW-DF2 was 30% off, mostly too low, and misses). Without Au and Ag r²SCAN+rVV10's error is 32%, which would miss. The 31 on bare oxides and graphite were 18% off, which passes (rev-vdW-DF2 was 29% off, and misses). The 20 prefactors of desorption were 1.5 decades off, mostly too high, which only just passes, but is no better than guessing one value for all. The 16 free-energy barriers to a first reaction on metals were 26% off, mostly too low, which misses (rev-vdW-DF2 was 26% off, mostly too low, and misses). The 14 free-energy barriers to a layer's decomposition on metals were 51% off, mostly too high, which misses, and is no better than guessing one value for all (rev-vdW-DF2 was 50% off, and misses). The worst was four times too high, in a perfect layer that left its fragments no free site, and 3 more layers gave no value. The 10 chances that a precursor reacts at a collision were 4.2 decades off, too high in 8, which misses, and is no better than guessing one value for all (rev-vdW-DF2 was 4.0 decades off, too high in 8, and misses). About half of those references are our estimates from the dose that saturates a face, whereas the calculation is for its best site. The 12 chances that H₂ or CH₄ reacts at a collision with a metal were 1.6 decades off, too high in 12, which passes (rev-vdW-DF2 was 1.0 decades off, too high in 10, and passes). The 43 full layers' densities were 27% off, which misses. On metals the outcome was right for 42 of 43 molecules that react on heating, and 18 of 27 that leave whole, which misses. Another 5 of its slowest cases hadn't ended. No rate was checked for a precursor of Mo, Ru or Hf, on a native oxide, or for any precursor on a layer.", "In r²SCAN+rVV10, 39 bound states moved by 0.02 eV on average (1% of the binding), and by 0.2 eV at most. The tops of 34 fastest reactions moved by 0.11 eV (11% of the barrier): four were lower by 0.1 to 0.5 eV, and three were higher, the worst by 0.8 and 1.2 eV. Once a slower reaction's top fell by 0.5 eV, which made it the fastest. Both searches share their potentials and their rules for sites, so they can miss the same path.", "Outside the rates, energies are electronic ones, extrapolated to no smearing, with no zero-point, thermal or entropy terms and no spin–orbit coupling. They hold for this slab and coverage, and the slab's size wasn't varied for this case.", "The face is one ideal slab, without steps, defects or impurities other than any that its description names, and it carries one such molecule in each cell.", "These are calculated steps on ideal slabs, and no forecast of whether or where a film grows, even where the methods agree. A rule that we built on such steps called 22 of 50 published cases of selective deposition rightly (44%), where always saying “no selectivity” gets 25.", "The SiO₂ slab isn't in its lowest form. The values here count from the slab as it was prepared, unless they say otherwise."], "doubts": ["This is one patch of 1.5 nm² of one glass, whose sites differ from each other and from other patches'. It has strained small rings, and hollows about 5 Å deep."], "binding": {"value": {"quantity": "adsorption energy, which is negative where it binds. With its sign turned it's the barrier to desorption, if none lies in the way of adsorption", "eV": {"r²SCAN+rVV10": -0.48, "HSE06-D3(BJ)": -0.56, "optB88-vdW": -0.56, "rev-vdW-DF2": -0.47, "ωB97M-V": -0.46}, "agreement": "The slab's 5 methods with dispersion agree on the sign, and span 0.10 eV, or 21% of r²SCAN+rVV10's value."}, "relaxed_poses_above_the_lowest_in_r²SCAN+rVV10_eV": "0.00, 0.00, 0.00, 0.00, 0.00, 0.00. These are the relaxations' own energies, before any search for a lower magnetic state.", "held_by": "1 hydrogen bond between its P and the face's H", "shortest_distances_Å": {"its P to the face's H": 2.31}, "states": {"the surface alone": {"bonded_neighbours_Å": {"O100": "H101 0.96, Si79 1.63", "H101": "O100 0.96"}, "bader_charges_e": {"O100": -1.44, "H101": 0.62}, "gap_eV": {"r²SCAN+rVV10": 6.22, "HSE06-D3(BJ)": 7.34}, "band_edges_from_the_vacuum_eV": {"r²SCAN+rVV10": {"highest_filled": -8.15, "lowest_empty": -1.93}, "HSE06-D3(BJ)": {"highest_filled": -9.09, "lowest_empty": -1.75}}, "dipole_e_Å": -0.49}, "the free molecule": {"bonded_neighbours_Å": {"P102": "H103 1.42, H105 1.42, H104 1.42"}, "bader_charges_e": {"P102": 1.52}, "homo_lumo_gap_eV": {"r²SCAN+rVV10": 6.77, "HSE06-D3(BJ)": 6.92}}, "the bound molecule": {"bonded_neighbours_Å": {"O100": "H101 0.98, Si79 1.62", "H101": "O100 0.98", "P102": "H105 1.41, H104 1.41, H103 1.41"}, "bader_charges_e": {"O100": -1.48, "H101": 0.61, "P102": 1.56, "sum over the atoms from the gas": 0.07}, "gap_eV": {"r²SCAN+rVV10": 5.68, "HSE06-D3(BJ)": 6.41}, "dipole_e_Å": -0.46}}, "vibrations": {"method": "r²SCAN+rVV10, harmonic, with imaginary wavenumbers written as negative", "moving_atoms": "H3P", "zero_point_energy_less_the_reactants_eV": 0.06, "wavenumbers_per_cm": [2464, 2438, 2423, 1120, 1115, 985, 239, 211, 163, 99, 62, 47]}, "positions_Å": "Si79 -0.86 6.60 14.84; O100 -0.94 5.32 15.83; H101 -0.19 4.68 15.86; P102 1.62 3.26 15.79; H103 2.95 3.71 15.65; H104 1.87 2.43 16.91; H105 1.71 2.23 14.84"}, "reactions": [{"sort": "loss of a proton from its P–H to the face's O", "equation": "PH₃ → PH₂* + H*, with the H going to the face's O, opening one of the face's Si–O bonds", "reacting_bonds": {"where_the_path's_search_began": "with the molecule's H brought to an O atom bonded to two Si, and its P to a Si atom bonded to four O, across the bond between those", "bonds_to_form": ["H103–O80", "P102–Si75"], "bonds_to_break": ["P102–H103", "O80–Si75"]}, "outcome": "One saddle was found on the path.", "values": [{"quantity": "barrier, from the bound molecule to the highest saddle", "eV": {"r²SCAN+rVV10": 2.4, "HSE06-D3(BJ)": 2.4, "optB88-vdW": 2.44, "rev-vdW-DF2": 2.33, "ωB97M-V": 2.56}, "agreement": "The slab's 5 methods with dispersion span 0.23 eV, or 10% of r²SCAN+rVV10's value."}, {"quantity": "energy of the highest saddle, from the reactants apart", "eV": {"r²SCAN+rVV10": 1.92, "HSE06-D3(BJ)": 1.85, "optB88-vdW": 1.88, "rev-vdW-DF2": 1.85, "ωB97M-V": 2.1}, "agreement": "The slab's 5 methods with dispersion agree on the sign, and span 0.25 eV, or 13% of r²SCAN+rVV10's value."}, {"quantity": "reaction energy with all the products on the surface, from the reactants apart", "eV": {"r²SCAN+rVV10": 0.66, "HSE06-D3(BJ)": 0.59, "optB88-vdW": 0.64, "rev-vdW-DF2": 0.69, "ωB97M-V": 0.71}, "agreement": "The slab's 5 methods with dispersion agree on the sign, and span 0.12 eV, or 18% of r²SCAN+rVV10's value."}], "states": [{"state": "the path's start", "is": "a minimum", "energy_eV": -0.36, "lengths_Å": {"H103–O80": 3.35, "P102–Si75": 4.61, "P102–H103": 1.41, "O80–Si75": 1.63}, "bonded_neighbours_Å": {"Si75": "O73 1.61, O64 1.62, O80 1.63, O89 1.64", "O80": "Si75 1.63, Si79 1.64", "P102": "H103 1.41, H104 1.41, H105 1.41", "H103": "P102 1.41"}, "bader_charges_e": {"Si75": 3.35, "O80": -1.67, "P102": 1.53, "H103": -0.49, "sum over the atoms from the gas": 0.05}, "gap_eV": {"r²SCAN+rVV10": 5.6, "HSE06-D3(BJ)": 6.33}, "dipole_e_Å": -0.41}, {"state": "the saddle", "is": "a saddle", "energy_eV": 1.92, "lengths_Å": {"H103–O80": 1.09, "P102–Si75": 2.73, "P102–H103": 1.92, "O80–Si75": 1.79}, "angles_deg": {"P102–H103–O80": 144, "Si75–O80–H103": 90, "H103–P102–Si75": 50, "O80–Si75–P102": 76}, "imaginary_wavenumber_per_cm": 643, "bonded_neighbours_Å": {"Si75": "O73 1.62, O64 1.62, O89 1.68, O80 1.79, P102 2.73", "O80": "H103 1.09, Si79 1.70, Si75 1.79", "P102": "H104 1.42, H105 1.43, Si75 2.73", "H103": "O80 1.09"}, "bader_charges_e": {"Si75": 3.25, "O80": -1.57, "P102": 0.53, "H103": 0.52, "sum over the atoms from the gas": 0.05}, "gap_eV": {"r²SCAN+rVV10": 4.24, "HSE06-D3(BJ)": 4.88}, "dipole_e_Å": -0.65}, {"state": "the path's end", "is": "a minimum", "energy_eV": 0.66, "lengths_Å": {"H103–O80": 0.96, "P102–Si75": 2.23, "P102–H103": 3.89, "O80–Si75": 3.45}, "bonded_neighbours_Å": {"Si75": "O73 1.62, O64 1.64, O89 1.64, P102 2.23", "O80": "H103 0.96, Si79 1.63", "P102": "H105 1.41, H104 1.42, Si75 2.23", "H103": "O80 0.96"}, "bader_charges_e": {"Si75": 3.1, "O80": -1.44, "P102": 0.41, "H103": 0.61, "sum over the atoms from the gas": 0.05}, "gap_eV": {"r²SCAN+rVV10": 5.21, "HSE06-D3(BJ)": 5.92}, "dipole_e_Å": -0.48}], "vibrations_at_its_top": {"method": "r²SCAN+rVV10, harmonic, with imaginary wavenumbers written as negative", "moving_atoms": "H3O2PSi", "zero_point_energy_less_the_reactants_eV": -0.02, "wavenumbers_per_cm": [2413, 2345, 1914, 1075, 942, 917, 788, 687, 646, 594, 586, 540, 475, 382, 350, 308, 216, 181, 138, 81, -601]}, "positions_Å": {"the saddle": "O64 0.01 9.21 13.54; O73 2.30 9.47 14.82; Si75 1.04 8.49 14.56; Si79 -1.01 6.28 14.69; O80 0.05 7.33 15.49; O89 1.80 7.19 13.82; P102 0.06 9.97 16.63; H103 -0.23 8.13 16.18; H104 0.88 9.63 17.73; H105 -1.15 9.50 17.24", "the path's end": "O64 -0.03 9.18 13.57; O73 2.26 9.59 14.74; Si75 1.04 8.53 14.63; Si79 -1.20 5.52 14.52; O80 0.02 5.38 15.58; O89 1.60 7.10 14.03; P102 0.16 8.71 16.67; H103 -0.13 4.84 16.36; H104 1.23 8.01 17.29; H105 -0.71 7.60 16.64"}}, {"sort": "exchange of its H with the face's O–H", "equation": "O–H* + PH₃ → O–PH₂* + H₂", "reacting_bonds": {"where_the_path's_search_began": "at an OH bonded to one Si, with that group's own hydrogen", "bonds_to_form": ["H93–H104", "P102–O92"], "bonds_to_break": ["O92–H93", "P102–H104"]}, "outcome": "One saddle was found on the path.", "values": [{"quantity": "barrier, from the bound molecule to the highest saddle", "eV": {"r²SCAN+rVV10": 2.99, "HSE06-D3(BJ)": 3.07, "optB88-vdW": 2.92, "rev-vdW-DF2": 2.85, "ωB97M-V": 3.19}, "agreement": "The slab's 5 methods with dispersion span 0.34 eV, or 11% of r²SCAN+rVV10's value."}, {"quantity": "energy of the highest saddle, from the reactants apart", "eV": {"r²SCAN+rVV10": 2.51, "HSE06-D3(BJ)": 2.51, "optB88-vdW": 2.36, "rev-vdW-DF2": 2.38, "ωB97M-V": 2.73}, "agreement": "The slab's 5 methods with dispersion agree on the sign, and span 0.37 eV, or 15% of r²SCAN+rVV10's value."}, {"quantity": "reaction energy with all the products on the surface, from the reactants apart", "eV": {"r²SCAN+rVV10": 0.05, "HSE06-D3(BJ)": 0.03, "optB88-vdW": -0.12, "rev-vdW-DF2": 0.0, "ωB97M-V": 0.05}, "agreement": "The slab's 5 methods with dispersion disagree on the sign, and span 0.17 eV, about a value near zero."}, {"quantity": "reaction energy with the by-product in the gas, from the reactants apart", "eV": {"r²SCAN+rVV10": 0.12, "HSE06-D3(BJ)": 0.1, "optB88-vdW": -0.04, "rev-vdW-DF2": 0.05, "ωB97M-V": 0.13}, "agreement": "The slab's 5 methods with dispersion disagree on the sign, and span 0.17 eV, or 142% of r²SCAN+rVV10's value."}, {"quantity": "desorption energy of the by-product, which includes the surface's relaxation afterwards, with no barrier searched for", "eV": {"r²SCAN+rVV10": 0.07, "HSE06-D3(BJ)": 0.07, "optB88-vdW": 0.08, "rev-vdW-DF2": 0.06, "ωB97M-V": 0.08}, "agreement": "The slab's 5 methods with dispersion agree on the sign, and span 0.02 eV, about a value near zero."}], "states": [{"state": "the saddle", "is": "a saddle", "energy_eV": 2.51, "lengths_Å": {"H93–H104": 1.12, "P102–O92": 1.93, "O92–H93": 1.14, "P102–H104": 1.73}, "angles_deg": {"O92–H93–H104": 131, "P102–H104–H93": 85, "H93–O92–P102": 76, "H104–P102–O92": 68}, "imaginary_wavenumber_per_cm": 1393, "bonded_neighbours_Å": {"O92": "H93 1.14, Si71 1.66, P102 1.93", "H93": "O92 1.14", "P102": "H103 1.41, H105 1.45, H104 1.73, O92 1.93", "H104": "P102 1.73"}, "bader_charges_e": {"O92": -1.44, "H93": 0.5, "P102": 1.56, "H104": -0.37}, "gap_eV": {"r²SCAN+rVV10": 4.03, "HSE06-D3(BJ)": 4.84}, "dipole_e_Å": -0.71}, {"state": "the path's end", "is": "a minimum", "energy_eV": 0.05, "lengths_Å": {"H93–H104": 0.74, "P102–O92": 1.64, "O92–H93": 3.36, "P102–H104": 3.17}, "bonded_neighbours_Å": {"O92": "Si71 1.63, P102 1.64", "H93": "H104 0.74", "P102": "H103 1.42, H105 1.42, O92 1.64", "H104": "H93 0.74"}, "bader_charges_e": {"O92": -1.62, "H93": 0.02, "P102": 1.86, "H104": -0.02}, "gap_eV": {"r²SCAN+rVV10": 5.13, "HSE06-D3(BJ)": 5.98}, "dipole_e_Å": -0.64}, {"state": "the surface after the step", "is": "a minimum", "lengths_Å": {"P102–O92": 1.64}, "bonded_neighbours_Å": {"O92": "Si71 1.63, P102 1.64", "P102": "H103 1.42, H105 1.42, O92 1.64"}, "bader_charges_e": {"O92": -1.62, "P102": 1.86}, "gap_eV": {"r²SCAN+rVV10": 5.14, "HSE06-D3(BJ)": 5.99}, "band_edges_from_the_vacuum_eV": {"r²SCAN+rVV10": {"highest_filled": -7.29, "lowest_empty": -2.14}, "HSE06-D3(BJ)": {"highest_filled": -7.88, "lowest_empty": -1.89}}, "dipole_e_Å": -0.64}]}], "rates": {"about": "Rates are by transition-state theory, from each named method's energies on r²SCAN+rVV10's structures, with a value for each temperature. The spread is the range of the methods' logarithms. rev-vdW-DF2 and optB88-vdW are close kin, so their agreement shows little. Gases are ideal, with their translation, rigid rotation, symmetry number and spin. Calculated vibrations are r²SCAN+rVV10's harmonic ones, of the whole molecule and of the surface's light atoms that it engages. A small imaginary one counts as real, and any under 50 cm⁻¹ is raised to that. Every site is taken to cover 0.2 nm², to match the calculated one, to ignore its neighbours and to trap each molecule that strikes it while it's empty. Desorption follows from that by detailed balance. “At once” marks a constant over kT/h, about 10¹³ s⁻¹, where this theory fails and no spread is given. A reaction's rate is how fast an unreacted site is converted for good, if that were its only reaction. A product can fall back until its by-product leaves, or until a further step uses it up, which is assumed to take a second. Only the time that a site spends unreacted is counted, so a rate can exceed that step's. The rate includes the wait for a molecule, so it can't exceed the collisions, and methods that all reach that limit may still differ on the barrier. Tunnelling, other conformers and a weakly bound molecule's free gliding are left out, so the spread isn't the whole error. These are single steps on an ideal face, and not rates of growth.", "celsius": [150, 250, 350, 450], "gas_pressure_Pa": 10, "log10_collisions_with_a_site_per_second": [4.6, 4.6, 4.6, 4.5], "the_whole_molecule": {"vibrations": "calculated", "entropy_of_adsorption_J_per_mol_K_at_250_C_and_1_bar": -121, "desorption": {"log10_prefactor_per_second_at_250_C": 14.7, "arrhenius_activation_energy_eV_at_250_C": {"r²SCAN+rVV10": 0.36, "rev-vdW-DF2": 0.35, "optB88-vdW": 0.44, "HSE06-D3(BJ)": 0.44, "ωB97M-V": 0.34}, "log10_rate_constant_per_second": {"r²SCAN+rVV10": [10.4, 11.3, 11.8, 12.2], "rev-vdW-DF2": [10.5, 11.3, 11.9, 12.2], "optB88-vdW": [9.5, 10.5, 11.2, 11.6], "HSE06-D3(BJ)": [9.5, 10.5, 11.2, 11.6], "ωB97M-V": [10.7, 11.5, 12.0, 12.3], "spread": [1.2, 1.0, 0.8, 0.7]}}, "log10_share_of_sites_taken_if_it_did_not_react": {"r²SCAN+rVV10": [-5.8, -6.7, -7.2, -7.6], "rev-vdW-DF2": [-5.9, -6.7, -7.3, -7.7], "optB88-vdW": [-4.8, -5.9, -6.6, -7.1], "HSE06-D3(BJ)": [-4.8, -5.9, -6.6, -7.1], "ωB97M-V": [-6.0, -6.9, -7.4, -7.8], "spread": [1.2, 1.0, 0.8, 0.7]}}, "reactions": [{"equation": "PH₃ → PH₂* + H*, with the H going to the face's O, opening one of the face's Si–O bonds", "note": "By r²SCAN+rVV10 at 250 °C its product mostly falls back, so its rate rests on the assumed further step, and would be higher if that is quicker.", "vibrations": "calculated", "over_its_transition_state_from_the_bound_molecule": {"log10_prefactor_per_second_at_250_C": 11.8, "arrhenius_activation_energy_eV_at_250_C": {"r²SCAN+rVV10": 2.33, "rev-vdW-DF2": 2.25, "optB88-vdW": 2.36, "HSE06-D3(BJ)": 2.33, "ωB97M-V": 2.49}, "log10_rate_constant_per_second": {"r²SCAN+rVV10": [-15.9, -10.6, -7.0, -4.4], "rev-vdW-DF2": [-15.0, -9.9, -6.4, -3.8], "optB88-vdW": [-16.3, -10.9, -7.3, -4.6], "HSE06-D3(BJ)": [-15.9, -10.6, -7.0, -4.4], "ωB97M-V": [-17.8, -12.1, -8.3, -5.5], "spread": [2.8, 2.2, 1.9, 1.7]}}, "log10_reverse_rate_constant_per_second": {"r²SCAN+rVV10": [-1.1, 1.5, 3.2, 4.5], "rev-vdW-DF2": [0.1, 2.5, 4.1, 5.3], "optB88-vdW": [-0.8, 1.7, 3.4, 4.7], "HSE06-D3(BJ)": [-1.0, 1.6, 3.3, 4.6], "ωB97M-V": [-2.7, 0.2, 2.2, 3.6], "spread": [2.8, 2.3, 1.9, 1.7]}, "log10_rate_of_first_reaching_its_product_per_site_per_second": {"r²SCAN+rVV10": [-21.7, -17.3, -14.2, -12.0], "rev-vdW-DF2": [-20.9, -16.6, -13.7, -11.5], "optB88-vdW": [-21.1, -16.8, -13.9, -11.7], "HSE06-D3(BJ)": [-20.8, -16.5, -13.6, -11.5], "ωB97M-V": [-23.8, -19.0, -15.7, -13.3], "spread": [3.0, 2.5, 2.1, 1.8]}, "log10_rate_per_site_per_second_if_it_were_the_only_reaction": {"r²SCAN+rVV10": [-21.7, -18.7, -17.5, -16.5], "rev-vdW-DF2": [-21.2, -19.1, -17.8, -16.8], "optB88-vdW": [-21.2, -18.5, -17.3, -16.4], "HSE06-D3(BJ)": [-20.8, -18.1, -17.0, -16.1], "ωB97M-V": [-23.8, -19.4, -17.9, -16.9], "spread": [3.0, 1.3, 0.9, 0.8]}}, {"equation": "O–H* + PH₃ → O–PH₂* + H₂", "vibrations": "calculated", "over_its_transition_state_from_the_bound_molecule": {"log10_prefactor_per_second_at_250_C": 11.0, "arrhenius_activation_energy_eV_at_250_C": {"r²SCAN+rVV10": 2.84, "rev-vdW-DF2": 2.7, "optB88-vdW": 2.76, "HSE06-D3(BJ)": 2.92, "ωB97M-V": 3.04}, "log10_rate_constant_per_second": {"r²SCAN+rVV10": [-22.8, -16.3, -12.0, -8.8], "rev-vdW-DF2": [-21.2, -15.0, -10.8, -7.8], "optB88-vdW": [-21.9, -15.6, -11.4, -8.3], "HSE06-D3(BJ)": [-23.8, -17.1, -12.6, -9.3], "ωB97M-V": [-25.2, -18.3, -13.6, -10.2], "spread": [4.0, 3.3, 2.8, 2.4]}}, "log10_reverse_rate_constant_per_second": {"r²SCAN+rVV10": [-17.9, -12.5, -8.8, -6.1], "rev-vdW-DF2": [-17.0, -11.7, -8.1, -5.5], "optB88-vdW": [-18.1, -12.6, -8.9, -6.2], "HSE06-D3(BJ)": [-18.2, -12.7, -8.9, -6.2], "ωB97M-V": [-20.6, -14.6, -10.5, -7.6], "spread": [3.6, 2.9, 2.4, 2.1]}, "desorption_of_its_by_product": "at once", "log10_chance_that_a_colliding_molecule_reacts_before_it_leaves": {"r²SCAN+rVV10": [-33.2, -27.6, -23.8, -20.9], "rev-vdW-DF2": [-31.7, -26.3, -22.7, -20.0], "optB88-vdW": [-31.4, -26.1, -22.5, -19.9], "HSE06-D3(BJ)": [-33.2, -27.6, -23.8, -21.0], "ωB97M-V": [-35.9, -29.7, -25.6, -22.5], "spread": [4.5, 3.6, 3.1, 2.6]}, "log10_rate_per_site_per_second_if_it_were_the_only_reaction": {"r²SCAN+rVV10": [-28.6, -23.0, -19.2, -16.4], "rev-vdW-DF2": [-27.0, -21.8, -18.1, -15.5], "optB88-vdW": [-26.8, -21.5, -18.0, -15.4], "HSE06-D3(BJ)": [-28.6, -23.0, -19.2, -16.4], "ωB97M-V": [-31.2, -25.2, -21.0, -18.0], "spread": [4.4, 3.7, 3.0, 2.6]}}]}, "run_times": ["placing of the adsorbate's starts, by geometry alone: 3 s on 4 vCPUs (Intel Xeon).", "relaxations with a learned potential, and not DFT, 2 runs (105 atoms): 2 to 15 s each on one shared H100.", "anneals by molecular dynamics, and relaxations with a learned potential, and not DFT, 3 runs (103 to 105 atoms): 12 to 70 s each on one shared H100.", "search for poses with the learned potential PET-MAD-S 1.6.0 and D3 (105 atoms): 1,527 s on 16 vCPUs (AMD EPYC).", "r²SCAN+rVV10 relaxation, with the learned potential PET-MAD choosing the steps, 12 runs (101 to 105 atoms): 36 to 117 s each on 16 vCPUs (AMD EPYC, Intel Xeon).", "r²SCAN+rVV10 single point, with a search for lower electronic states, 13 runs (101 to 105 atoms): 39 to 178 s each on 16 vCPUs (AMD EPYC, Intel Xeon).", "r²SCAN+rVV10 relaxation of a molecule in the DFT code, with the learned potential PET-MAD choosing the steps, 2 runs (2 to 4 atoms): 19 to 21 s each on 8 vCPUs (AMD EPYC).", "r²SCAN+rVV10 single point of a molecule in the DFT code, with a search for lower electronic states, 2 runs (2 to 4 atoms): 22 to 32 s each on 8 vCPUs (AMD EPYC, Intel Xeon).", "search for the step's paths with the learned potential PET-MAD and D3(BJ), 2 runs (105 atoms): 3,572 to 5,093 s each on 16 vCPUs (AMD EPYC).", "first guesses at the step's saddles with the learned potential PET-MAD and D3(BJ), 2 runs (105 atoms): 356 to 397 s each on 16 vCPUs (AMD EPYC, Intel Xeon).", "searches for saddles and their ends with a learned potential, and not DFT, 6 runs (105 atoms): 43 to 159 s each on one shared H100.", "turning groups about their bonds, with no energies, 2 runs: 2 to 3 s each on 4 vCPUs (AMD EPYC, Intel Xeon).", "checks of the proposed structures with the learned potential PET-MAD and D3(BJ), 2 runs (105 atoms): 177 to 259 s each on 8 vCPUs (AMD EPYC, Intel Xeon).", "r²SCAN+rVV10 search for saddles and their ends in the DFT code, with the learned potential PET-MAD choosing the steps, 2 runs (105 atoms): 592 to 1,289 s each on 32 vCPUs (AMD EPYC, Intel Xeon).", "rev-vdW-DF2 single point of a molecule in the DFT code, with a search for lower electronic states, 2 runs (2 to 4 atoms): 12 to 39 s each on 8 vCPUs (AMD EPYC, Intel Xeon).", "optB88-vdW single point of a molecule in the DFT code, with a search for lower electronic states, 2 runs (2 to 4 atoms): 10 to 36 s each on 8 vCPUs (AMD EPYC, Intel Xeon).", "HSE06-D3(BJ) single point of a molecule in the DFT code, with a search for lower electronic states, 2 runs (2 to 4 atoms): 11 to 38 s each on 8 vCPUs (AMD EPYC, Intel Xeon).", "ωB97M-V single point of a molecule in the DFT code, with a search for lower electronic states, 2 runs (2 to 4 atoms): 31 to 146 s each on 8 vCPUs (AMD EPYC, Intel Xeon).", "rev-vdW-DF2 single point, with a search for lower electronic states, 2 runs (101 to 105 atoms): 26 to 30 s each on 16 vCPUs (AMD EPYC).", "optB88-vdW single point, with a search for lower electronic states, 2 runs (101 to 105 atoms): 44 to 141 s each on 16 vCPUs (AMD EPYC, Intel Xeon).", "HSE06-D3(BJ) single point, with a search for lower electronic states (101 atoms): 13 s on one H200.", "ωB97M-V single point, with a search for lower electronic states (101 atoms): 24 s on one H200.", "rev-vdW-DF2 single points on 3 structures in the DFT code, with a search for lower electronic states (105 atoms): 348 s on 16 vCPUs (Intel Xeon).", "optB88-vdW single points on 3 structures in the DFT code, with a search for lower electronic states (105 atoms): 99 s on 16 vCPUs (AMD EPYC).", "HSE06-D3(BJ) single points on 3 structures in the DFT code, with a search for lower electronic states (105 atoms): 515 s on 16 vCPUs (AMD EPYC).", "ωB97M-V single points on 3 structures in the DFT code, with a search for lower electronic states (105 atoms): 1,157 s on 16 vCPUs (AMD EPYC).", "rev-vdW-DF2 single points on 4 structures in the DFT code, with a search for lower electronic states (105 atoms): 158 s on 16 vCPUs (AMD EPYC).", "optB88-vdW single points on 4 structures in the DFT code, with a search for lower electronic states (105 atoms): 409 s on 16 vCPUs (Intel Xeon).", "HSE06-D3(BJ) single points on 4 structures in the DFT code, with a search for lower electronic states (105 atoms): 842 s on 16 vCPUs (Intel Xeon).", "ωB97M-V single points on 4 structures in the DFT code, with a search for lower electronic states (105 atoms): 1,702 s on 16 vCPUs (AMD EPYC).", "r²SCAN+rVV10 force constants by finite differences in the DFT code, 9 runs (101 to 105 atoms): 225 to 1,046 s each on 16 vCPUs (AMD EPYC, Intel Xeon).", "r²SCAN+rVV10 force constants by finite differences in the DFT code, 2 runs (2 to 4 atoms): 34 to 207 s each on 8 vCPUs (AMD EPYC, Intel Xeon).", "HSE06-D3(BJ) single point, with a search for lower electronic states (105 atoms): 136 s on 16 vCPUs (AMD EPYC).", "ωB97M-V single point, with a search for lower electronic states (105 atoms): 518 s on 16 vCPUs (AMD EPYC)."]}